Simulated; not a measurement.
{"formula": "InGaS3", "space_group": "P1", "property": "spin–orbit splittings at the band edges", "method": {"name": "r²SCAN with spin–orbit coupling", "program": "dft", "known_error": "In our tests on 11 semiconductors with no atom heavier than tellurium, r²SCAN's split-off energies were typically 5% under the measured ones (in Carrier and Wei, arXiv:cond-mat/0403409), while its gaps are usually too narrow, and its spin splittings have had only one test against measurement (Sakano et al., arXiv:1205.3005)."}, "notes": ["The bands, and so the gap, were made self-consistent with spin–orbit coupling, with no atom moved.", "Coordinates of k are in the reciprocal axes of the conventional cell."], "caution": "The crystal's structure or ground state is in some doubt; see the notes after the results.", "structure": {"cell": {"a": 6.621, "b": 6.616, "c": 15.142, "alpha": 82.13, "beta": 86.29, "gamma": 60.07}, "sites": [["In", "1a", 0, 0, 0], ["In", "1a", 0.0091, 0.5906, 0.264], ["In", "1a", 0.3469, 0.3472, 0.9921], ["In", "1a", 0.6628, 0.6847, 0.0001], ["In", "1a", 0.6723, 0.2617, 0.2645], ["Ga", "1a", 0.0199, 0.4212, 0.7505], ["Ga", "1a", 0.3372, 0.9304, 0.249], ["Ga", "1a", 0.3379, 0.7536, 0.6862], ["Ga", "1a", 0.6941, 0.8367, 0.556], ["Ga", "1a", 0.9822, 0.1927, 0.5559], ["S", "1a", -0.0007, 0.1048, 0.7134], ["S", "1a", 0.0096, 0.6334, 0.1009], ["S", "1a", 0.0376, 0.2099, 0.3242], ["S", "1a", 0.3306, 0.9848, 0.1016], ["S", "1a", 0.3356, 0.7121, 0.9119], ["S", "1a", 0.3377, 0.8529, 0.532], ["S", "1a", 0.3399, 0.6034, 0.3256], ["S", "1a", 0.3582, 0.4082, 0.7246], ["S", "1a", 0.6438, 0.9073, 0.3214], ["S", "1a", 0.6721, 0.0328, 0.9122], ["S", "1a", 0.6741, 0.3121, 0.101], ["S", "1a", 0.6777, 0.7643, 0.7134], ["S", "1a", 0.6825, 0.1749, 0.5033], ["S", "1a", 0.9959, 0.5193, 0.5048], ["S", "1a", 0.9999, 0.3695, 0.9123]], "relaxed_in": "r²SCAN+rVV10", "starting_structure": "a calculated one from the Alexandria database"}, "values": {"r²SCAN_gap_without_the_coupling_eV": 1.11, "r²SCAN_gap_with_the_coupling_eV": 1.11, "valence_top_at": "zone-boundary point k = (0, 0, 0.5)", "conduction_bottom_at": "Γ", "valence_spin_splitting_meV": 0, "valence_spin_splitting_coefficient_α_eV_Å": "under 0.05", "conduction_spin_splitting_meV": 0, "conduction_spin_splitting_coefficient_α_eV_Å": "under 0.05"}, "measured": ["Measured on InGaS3 (P61): band gap 2.73 eV (imaging spectroscopic ellipsometry)."], "ground_state": {"method": "r²SCAN+rVV10", "program": "dft", "energy_above_hull_meV_per_atom": 51, "magnetic_order": "none"}, "notes_on_the_results": {"notes": ["Without the coupling, neither edge is a threefold level that lies clear of the other bands, so no split-off energy is given.", "Spins at the valence edge: the band's two branches lie within 1 meV of each other. Near the zone-boundary point k = (0, 0, 0.5) they have no splitting that is linear in k, or one with a coefficient under 0.05 eV Å. The fit gives about 0.015, which is too small to be resolved here.", "Spins at the conduction edge: the band's two branches lie within 1 meV of each other. Near Γ they have no splitting that is linear in k, or one with a coefficient under 0.05 eV Å. The fit gives about 0.011, which is too small to be resolved here.", "The remaining notes are on the crystal's structure and ground state.", "The crystal lies 51 meV per atom above another structure of this formula, one from the Materials Project in space group Cmc2_1.", "At its size, the gap in r²SCAN+rVV10 is typically 20 to 40% too narrow, by our tests, and can be under half the real one."]}, "run_times": {"this_property": ["r²SCAN single point, 2 runs (25 atoms): 15 s (24 k-points) and 42 s (72 k-points) on 16 vCPUs (Intel Xeon).", "r²SCAN single point with band energies, 2 runs (25 atoms, 24 k-points): 32 s (bands at 14 k-points) and 56 s (bands at 74 k-points) on 16 vCPUs (Intel Xeon).", "r²SCAN+SOC single point with band energies (25 atoms, 24 k-points, with a search for the band edges over many further k-points): 5.1 min on 16 vCPUs (Intel Xeon).", "Together these used 2.0 vCPU-hours."]}}